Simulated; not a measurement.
{"formula": "Gd4Zr3O12", "space_group": "P-1", "property": "Mössbauer parameters", "of": {"nucleus": "155Gd"}, "method": {"name": "r²SCAN", "program": "dft", "known_error": "In our tests its isomer shifts missed 17 measured ones by 0.02 mm/s on average, of a range of 0.7."}, "notes": ["The parameters are for atoms at rest. Velocities are for the γ ray of 86.5 keV. The coupling is eQVzz, for the ground level's tabulated quadrupole moment Q of +1270 mb (Stone, IAEA, INDC(NDS)-0833, 2021). A site's number counts its element's sites in the structure's order.", "The isomer shift is against a source in SmPd₃, from the density at the nucleus by a straight line that is fitted to the measured shifts of 17 sites. Thirteen of those sites are in closely related silicides, and none is in an oxide. In our tests on three metals, Vzz was 0.4 to 1.6 times the measured one.", "Spin–orbit coupling is left out, which can move the gradients at and beside Gd. In our tests it moved some heavy elements' by next to nothing, and Bi's in Bi₂Se₃ by over half.", "The gradients are those of the magnetic state, whose order, uneven filling of the orbitals or slight distortion can give a site a gradient or an asymmetry that the structure's symmetry forbids.", "Where the asymmetry is near 1, the signs and Vzz's axis say little.", "The remaining notes are on the crystal's structure and ground state.", "The gap in r²SCAN is typically 20 to 30% too narrow, by our tests.", "r²SCAN can choose the wrong magnetic order, or give one to a crystal that really has none."], "caution": "The crystal's structure or ground state is in some doubt; see the notes after the results.", "values": {"sites": {"Gd1": {"isomer_shift_mm_per_s": 0.51, "quadrupole_coupling_mm_per_s": 7.52, "Vzz_1e21_V_per_m2": 17.1, "asymmetry": 0.88, "Vzz_axis": "towards a neighbouring O"}, "Gd2": {"isomer_shift_mm_per_s": 0.51, "quadrupole_coupling_mm_per_s": 4.02, "Vzz_1e21_V_per_m2": 9.14, "asymmetry": 0.89, "Vzz_axis": "at 87° to its shortest bond (to O)"}, "Gd3": {"isomer_shift_mm_per_s": 0.53, "quadrupole_coupling_mm_per_s": -8.91, "Vzz_1e21_V_per_m2": -20.2, "asymmetry": 0.31, "Vzz_axis": "at 21° to its shortest bond (to O)"}, "Gd4": {"isomer_shift_mm_per_s": 0.51, "quadrupole_coupling_mm_per_s": -7.13, "Vzz_1e21_V_per_m2": -16.2, "asymmetry": 0.4, "Vzz_axis": "towards a neighbouring O"}}, "mean_isomer_shift_mm_per_s": 0.51}, "structure": {"cell": {"a": 6.422, "b": 6.518, "c": 12.87, "alpha": 99.2, "beta": 99.13, "gamma": 99.34}, "sites": [["Gd", "2i", 0.1152, 0.1327, 0.4005], ["Gd", "2i", 0.1917, 0.3887, 0.6819], ["Gd", "2i", 0.206, 0.3897, 0.1811], ["Gd", "2i", 0.3567, 0.6973, 0.9489], ["Zr", "2i", 0.1075, 0.1424, 0.9049], ["Zr", "2i", 0.3524, 0.6711, 0.448], ["Zr", "2i", 0.4901, 0.9928, 0.7464], ["O", "2i", 0.0612, 0.8344, 0.9618], ["O", "2i", 0.0684, 0.4113, 0.8431], ["O", "2i", 0.0926, 0.8176, 0.462], ["O", "2i", 0.0965, 0.4367, 0.3434], ["O", "2i", 0.1804, 0.0554, 0.7185], ["O", "2i", 0.187, 0.0316, 0.2046], ["O", "2i", 0.313, 0.3994, 0.0261], ["O", "2i", 0.3297, 0.4224, 0.5325], ["O", "2i", 0.4194, 0.0733, 0.9043], ["O", "2i", 0.4289, 0.7017, 0.2962], ["O", "2i", 0.4284, 0.685, 0.7788], ["O", "2i", 0.479, 0.1168, 0.41]], "relaxed_in": "r²SCAN", "starting_structure": "a guess, made by putting other elements into another crystal's structure, and relaxing or resizing it with learned potentials"}, "ground_state": {"method": "r²SCAN", "program": "dft", "energy_above_hull_meV_per_atom": 11, "magnetic_order": "antiferromagnetic", "kind_of_order_is_decided_in_this_method": false}, "notes_on_the_results": {"notes": ["No hyperfine field is given, since in our tests at Eu and Gd its contact part was 3 to 8 times the whole measured field.", "The remaining notes are on the crystal's structure and ground state.", "The crystal lies 11 meV per atom above another structure of this formula, one built by analogy with a form of Y₄Zr₃O₁₂, in space group P-1 too but with its atoms arranged differently.", "The magnetic order is undecided, since the lowest states are too close to rank with confidence."]}, "run_times": {"this_property": ["r²SCAN single point with electric field gradients (38 atoms, 100 k-points, spin-polarised): 4.5 min on 16 vCPUs (AMD EPYC)."]}}